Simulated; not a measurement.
{"material": "amorphous Ge₂₂Se₇₈", "family": "infrared chalcogenide glasses", "design": {"base": "Se", "second": "Ge", "second_percent": 22, "third": null, "third_percent": 0, "fourth": null, "fourth_percent": 0}, "nominal_atomic_percent": {"Ge": 22.0, "Se": 78.0}, "method": "One cell of this glass, which learned potentials quenched from the melt and DFT then relaxed. One cell's values scatter about the glass's. The melts were cooled under a load, which was chosen to bring six trial glasses near their measured densities. So fast a quench leaves more disorder than a real glass has, and the composition may really crystallise or unmix. VASP then calculated the cells in r²SCAN+rVV10 at one k-point, without spin. A learned potential proposes how the ions follow a strain or a field, and directions in which it slides are pinned. That can leave one cell's modulus a fifth too high. The moduli are Voigt's averages, an upper bound. Neighbours are counted within 0.4 Å of the sum of their covalent radii but not across four-membered rings, and their means are over the atoms. The mean bond length averages each kind of bond's median. The formation energy is from the elements' crystals and molecules, with no correction. The electrons' responses are plain r²SCAN's. The spectrum is of independent electrons on a finer mesh, with the empty bands raised by HSE06's shift. Tauc's line is fitted where α is 100,000 to 400,000 per cm. The index is at 1550 nm, from that spectrum alone. The index leaves out the defects' absorption, below the Tauc gap or under 0.25 eV in r²SCAN. A nearly gapless cell's index can be a fifth from the others'.", "check_against_measurements": {"summary": "Against measurements on chalcogenide films and glasses, this method's mean error, and its root-mean-square error in a change, were: density 3% low and 4% (32 cases, and 1 with no value); Young's modulus 14% low and 20% (32 cases); index 7% high and 11% (18 cases); dielectric constant κ 4% high and 24% (8 cases, and 2 with no value); Tauc gap 22% low and 29% (27 cases). Over amorphous materials of all sorts, they were 1% high and 2% for 50 bond lengths, and 1% high and 13% for 53 coordination numbers. Between like materials the Tauc gap did no better than predicting no change. There were too few cases to judge dielectric constant κ. No formation energy or thermal conductivity was compared.", "properties": {"density": {"bar": "met", "least_change_taken_as_resolved": "10%"}, "Young's modulus": {"bar": "missed, with an error in a change of 20%, against a bar of 13% and 44% for predicting no change", "least_change_taken_as_resolved": "22%"}, "refractive index": {"bar": "missed, with an error in a change of 11%, against a bar of 3.5% and 22% for predicting no change", "least_change_taken_as_resolved": "13%"}, "mean bond length": {"bar": "missed, with an error in a change of 2.7% among films, against a bar of 2% and 22% for predicting no change", "least_change_taken_as_resolved": "4%"}, "mean coordination number": {"bar": "missed, with an error in a change of 13% (15% among films), against a bar of 10% and 69% for predicting no change", "least_change_taken_as_resolved": "17%"}}, "failed": {"Tauc gap, between like materials": "an error in a change of 29%, against a bar of 9% and 24% for predicting no change"}}, "atoms_in_the_cell": {"Ge": 22, "Se": 78}, "density_g_per_cm3": 4.144, "youngs_modulus_gpa": 11.099, "mean_coordination": 2.44, "mean_bond_length_angstrom": 2.375, "formation_energy_ev_per_atom": -0.116, "static_dielectric_constant": 7.253, "refractive_index": 2.419, "tauc_gap_ev": 1.855, "bulk_modulus_gpa": 9.802, "shear_modulus_gpa": 4.232, "electronic_dielectric_constant": 5.829, "hse06_gap_between_levels_at_gamma_ev": 2.024, "failures": [], "structure_from_the_learned_potential": {"cubic_cell_side_angstrom": 14.65, "positions_angstrom": {"Ge": [[0.555, 1.754, 13.772], [6.808, 1.116, 8.126], [2.07, 6.737, 8.608], [8.934, 9.922, 13.457], [9.751, 7.252, 10.644], [10.91, 7.639, 6.243], [0.283, 12.568, 7.385], [12.969, 14.287, 9.27], [6.665, 11.393, 1.06], [13.437, 2.433, 10.967], [14.286, 8.438, 14.159], [1.224, 2.458, 2.462], [6.154, 12.499, 8.449], [2.157, 6.258, 5.187], [7.561, 8.511, 5.396], [6.377, 3.214, 10.269], [7.713, 2.618, 13.462], [13.754, 10.322, 1.825], [0.895, 7.042, 11.884], [0.589, 12.039, 4.483], [14.574, 13.749, 1.428], [5.277, 9.255, 2.823]], "Se": [[12.273, 0.415, 11.366], [10.932, 5.625, 9.344], [8.845, 0.247, 9.084], [9.105, 0.68, 13.868], [5.005, 4.264, 11.933], [11.707, 3.55, 4.672], [9.962, 14.153, 6.185], [13.86, 13.65, 5.546], [0.677, 14.037, 9.172], [9.98, 3.388, 6.275], [3.853, 12.436, 9.191], [9.929, 0.888, 1.367], [3.923, 13.377, 11.304], [10.322, 9.55, 10.18], [12.391, 8.621, 0.911], [4.655, 1.2, 3.029], [2.769, 1.955, 4.222], [0.535, 14.025, 13.826], [12.583, 4.042, 12.451], [10.949, 10.354, 12.274], [11.819, 12.264, 8.772], [5.466, 9.429, 0.454], [0.494, 5.658, 10.015], [1.059, 10.039, 0.521], [6.384, 8.057, 11.722], [10.779, 13.493, 4.029], [9.009, 11.344, 0.684], [3.1, 9.262, 3.738], [4.291, 5.625, 6.014], [10.528, 4.006, 2.763], [2.236, 7.187, 3.004], [8.843, 1.494, 5.548], [1.097, 2.223, 11.546], [13.991, 8.81, 11.846], [10.073, 6.383, 2.944], [8.517, 3.15, 11.306], [5.707, 9.227, 6.702], [2.358, 2.573, 0.412], [6.039, 4.418, 1.576], [7.106, 10.368, 8.212], [13.617, 10.806, 8.318], [0.146, 4.55, 2.909], [13.868, 1.128, 2.424], [8.052, 4.37, 0.416], [7.015, 10.281, 12.015], [10.338, 6.628, 12.877], [3.769, 13.214, 14.433], [8.81, 7.688, 14.282], [7.003, 3.514, 7.948], [1.254, 7.862, 6.703], [13.502, 3.003, 8.658], [0.611, 6.259, 14.095], [6.235, 2.881, 3.355], [7.759, 13.105, 10.138], [5.185, 1.213, 9.846], [3.056, 8.595, 9.684], [12.372, 6.864, 7.976], [6.13, 11.409, 3.385], [2.15, 11.691, 6.254], [5.337, 2.334, 13.239], [9.115, 10.19, 4.708], [10.707, 9.999, 6.425], [8.711, 6.794, 6.571], [0.529, 4.507, 5.222], [6.596, 7.421, 3.525], [1.773, 12.807, 2.592], [11.884, 7.216, 4.077], [12.18, 1.273, 7.715], [12.642, 12.382, 1.395], [3.358, 11.61, 12.812], [3.301, 4.805, 7.979], [7.479, 7.095, 9.886], [6.117, 13.343, 14.499], [8.836, 13.932, 2.796], [3.177, 7.674, 11.832], [14.081, 9.996, 4.134], [6.116, 14.065, 6.621], [13.073, 2.72, 14.383]]}}, "structure_relaxed_by_dft": {"cubic_cell_side_angstrom": 14.595, "positions_angstrom": {"Ge": [[0.507, 1.702, 13.731], [6.783, 1.278, 8.079], [2.166, 6.736, 8.526], [8.928, 9.909, 13.439], [9.61, 7.182, 10.626], [10.741, 7.555, 6.222], [0.262, 12.486, 7.356], [12.913, 14.177, 9.273], [6.653, 11.481, 1.074], [13.315, 2.4, 10.951], [14.183, 8.337, 14.047], [1.29, 2.34, 2.484], [6.075, 12.609, 8.341], [2.299, 6.258, 5.131], [7.435, 8.524, 5.395], [6.39, 3.401, 10.199], [7.712, 2.692, 13.395], [13.69, 10.182, 1.828], [0.9, 7.003, 11.758], [0.59, 11.922, 4.459], [14.495, 13.627, 1.423], [5.249, 9.296, 2.786]], "Se": [[12.196, 0.364, 11.374], [10.817, 5.512, 9.375], [8.799, 0.31, 9.002], [9.006, 0.66, 13.753], [5.042, 4.493, 11.867], [11.918, 3.615, 4.78], [9.872, 14.138, 6.158], [13.748, 13.513, 5.497], [0.673, 13.966, 9.147], [10.144, 3.429, 6.36], [3.777, 12.513, 9.087], [9.846, 0.866, 1.292], [3.903, 13.398, 11.227], [10.263, 9.446, 10.157], [12.299, 8.512, 0.877], [4.585, 0.861, 2.8], [2.848, 1.697, 4.172], [0.464, 13.912, 13.753], [12.484, 4.012, 12.448], [10.971, 10.213, 12.252], [11.748, 12.163, 8.735], [5.423, 9.541, 0.421], [0.585, 5.59, 9.888], [1.01, 9.963, 0.451], [6.34, 8.1, 11.774], [10.603, 13.415, 3.977], [8.996, 11.416, 0.67], [3.061, 9.265, 3.676], [4.463, 5.681, 5.939], [10.772, 3.835, 2.816], [2.267, 7.167, 2.932], [8.935, 1.621, 5.525], [1.045, 2.197, 11.511], [13.855, 8.706, 11.728], [9.968, 6.122, 2.929], [8.538, 3.262, 11.25], [5.586, 9.25, 6.718], [2.376, 2.444, 0.398], [6.218, 4.19, 1.83], [7.022, 10.464, 8.147], [13.562, 10.719, 8.315], [0.258, 4.441, 3.013], [13.832, 1.076, 2.439], [8.169, 4.262, 0.566], [7.065, 10.302, 11.953], [10.15, 6.554, 12.863], [3.687, 13.229, 14.381], [8.733, 7.729, 14.333], [7.067, 3.657, 7.877], [1.353, 7.874, 6.629], [13.396, 2.971, 8.644], [0.595, 6.171, 13.961], [6.345, 2.317, 3.276], [7.607, 13.21, 10.105], [5.162, 1.405, 9.797], [3.114, 8.604, 9.633], [12.2, 6.783, 7.975], [6.117, 11.428, 3.41], [2.163, 11.632, 6.241], [5.316, 2.539, 13.156], [8.986, 10.237, 4.783], [10.61, 9.913, 6.451], [8.541, 6.726, 6.504], [0.802, 4.4, 5.297], [6.561, 7.446, 3.459], [1.767, 12.647, 2.532], [11.648, 7.25, 4.001], [12.096, 1.206, 7.727], [12.563, 12.255, 1.485], [3.429, 11.603, 12.752], [3.434, 4.825, 7.883], [7.322, 7.162, 9.854], [6.046, 13.473, 14.544], [8.652, 13.975, 2.786], [3.157, 7.728, 11.809], [14.086, 9.824, 4.128], [6.041, 14.212, 6.53], [12.988, 2.679, 14.38]]}}, "run_times": ["melt and quench on a learned NEP in LAMMPS, and an anneal on PET-MAD-S 1.6, 6 runs (100 atoms): 655 to 1,110 s each on 4 vCPUs (AMD EPYC, Intel Xeon).", "r²SCAN+rVV10 relaxation in VASP, 6 runs (100 atoms): 579 to 5,581 s each on 16 vCPUs (AMD EPYC, Intel Xeon).", "r²SCAN response to a field in VASP, 4 runs (100 atoms): 1,027 to 1,499 s each on 16 vCPUs (AMD EPYC, Intel Xeon).", "r²SCAN+rVV10 force constants in VASP, 4 runs (100 atoms): 448 to 564 s each on 16 vCPUs (Intel Xeon).", "r²SCAN+rVV10 elastic constants in VASP, 5 runs (100 atoms): 646 to 881 s each on 16 vCPUs (AMD EPYC, Intel Xeon).", "HSE06 levels in VASP, 4 runs (100 atoms): 151 to 216 s each on 16 vCPUs (AMD EPYC, Intel Xeon).", "r²SCAN optical spectrum in VASP, 4 runs (100 atoms): 406 to 620 s each on 16 vCPUs (AMD EPYC, Intel Xeon)."]}